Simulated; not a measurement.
{"formula": "Ba2CuAl", "space_group": "Amm2", "property": "Bader charges", "method": {"name": "r²SCAN, with Bader's analysis of the density", "program": "our DFT code", "known_error": "In our tests on over 100 crystals, our DFT code's and VASP's mean charges of an element differed by 0.01 e in the median, and by about 0.3 e at most, in perchlorates, where our DFT code's match a calculation with all the electrons."}, "notes": ["Sites are numbered by element in the order of the structure's list, and are given only where an element's atoms differ by 0.05 e or more.", "A Bader charge is not an oxidation state: in a salt it's usually smaller, and in an alloy it also counts how the atoms share the space.", "Our own script averages the atoms' charges, and gives any maximum of the density on a bond between two like atoms of a non-metal or metalloid to those atoms.", "Electrons between the atoms, as in an electride, count as an atom's unless the density has a maximum there."], "caution": "The crystal's structure or ground state is in some doubt; see the notes after the results.", "structure": {"cell": {"a": 4.616, "b": 5.421, "c": 10.993}, "sites": [["Ba", "2a", 0, 0, 0], ["Ba", "2b", 0.5, 0, 0.3058], ["Cu", "2a", 0, 0, 0.6889], ["Al", "2b", 0.5, 0, 0.6226]], "relaxed_in": "r²SCAN", "starting_structure": "a calculated one from the Alexandria database"}, "values": {"mean_charges_e": {"Ba": 1.02, "Cu": -1.71, "Al": -0.32}, "charges_of_unlike_sites_e": {"Ba1": 1.05, "Ba2": 0.98}, "mean_basin_volumes_Å3": {"Ba": 34.7, "Cu": 36.4, "Al": 31.9}}, "ground_state": {"method": "r²SCAN", "program": "our DFT code", "energy_above_hull_meV_per_atom": 80, "magnetic_order": "none"}, "notes_on_the_results": {"notes": ["The remaining notes are on the crystal's structure and ground state.", "Another structure of this formula, one from Alexandria in space group R3m, lies 18 meV per atom below the crystal."]}, "run_times": {"this_property": ["Our DFT code, r²SCAN single point with Bader charges (4 atoms, 1,440 k-points): 66 s on 4 vCPUs (Intel Xeon)."]}}